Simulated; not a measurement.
{"formula": "LiBaAs", "space_group": "P-6m2", "property": "point defect", "of": {"defect": "interstitial As"}, "method": {"name": "HSE06 supercell at one k-point, with the atoms held where r²SCAN+rVV10 left them after a search in PBEsol, and corrected for its size", "program": "VASP 6.6.1, with our DFT code for the band gap and the permittivities, and pydefect 0.10.1 for the correction"}, "notes": ["Charges from −1 to −3 were calculated, in a supercell of 48 atoms whose images lie 11.9 Å apart. There, at one mean-value k-point, away from Γ, VASP relaxed eight defect structures with PBEsol, and then, with r²SCAN+rVV10, the best at each charge that the defect held. A relaxation stops, often at its first step in the second functional, once it is predicted to gain under 4 meV more in the first or 8 meV in the second, and that gain is counted. One that runs out of steps may have up to 50 meV left. The size correction (after Kumagai and Oba) uses a static permittivity of 14 to 31 by axis.", "VASP then ran HSE06 on one of the defect's structures and on the perfect cell, with the atoms held. Those are the states that were stable in r²SCAN or might become so, and the hybrid hasn't tested any other charge. The valence-band top is the perfect cell's highest level, moved by r²SCAN's step from its k-point to the true top, and the gap of 1.2 eV is HSE06's by our DFT code.", "Only its likeliest places were calculated, so a lower one may have been missed. Only the nearest neighbours are listed, so longer bonds may be left out.", "The remaining notes are on the crystal's structure and ground state.", "A real form can lie above another if it is made at high pressure or temperature. DFT can also misrank two forms, as r²SCAN puts rutile above anatase, and hcp Co above bcc."], "caution": "Some of these results are doubtful; see the notes after them.", "structure": {"cell": {"a": 4.506, "c": 4.571}, "sites": [["Li", "1a", 0, 0, 0], ["Ba", "1d", "1/3", "2/3", 0.5], ["As", "1e", "2/3", "1/3", 0]], "relaxed_in": "r²SCAN+rVV10", "starting_structure": "a calculated one from the Materials Project"}, "values": {"host_band_gap_eV": 1.22, "stable_charges": null, "transition_levels": [{"charges": "0/-1", "above_valence_band_eV": null, "below_conduction_band_eV": null}]}, "ground_state": {"method": "r²SCAN+rVV10", "program": "our DFT code", "energy_above_hull_meV_per_atom": 44, "magnetic_order": "none"}, "notes_on_the_results": {"notes": ["The study in r²SCAN has these doubts. A separate search, for the crystal's doping limits, found this defect lower, with a formation energy at the valence-band top of 1.94 eV at a charge of +3, 1.85 eV at +2 and 1.74 eV at +1. So which charges are stable isn't settled, nor is any level or energy that this undercuts. The hybrid ran only on its structures, so a level beside a charge of +3, +2, +1, 0 and −1 isn't settled here either.", "As the Fermi level rises through the gap, the defect's charge seems to go from 0 to −1. (0/−1) isn't settled: at a charge of 0, the search for a trapped hole found only one that has at most a quarter of its orbital on any one atom, and whose depth this method can't give. Such a carrier can still be a small polaron that one atom shares with its neighbours. By r²SCAN or r²SCAN+rVV10, with the self-interaction taken out, most that we examined had over two thirds of their orbital on seven atoms. It isn't known whether the defect can turn positive.", "Counting from the valence-band top, the study from r²SCAN+rVV10's energies, in the same gap, has (0/−1) not settled.", "At a charge of −1, it has 1 As at 2.46 Å and 3 Li at 2.67 Å, and one As atom has moved 1.2 Å away from it.", "The remaining notes are on the crystal's structure and ground state.", "The crystal lies 44 meV per atom above another structure of this formula, one built by analogy with a form of LiBaP, in space group P6_3/mmc.", "At its size, the gap in r²SCAN+rVV10 is typically 20 to 40% too narrow, by our tests, and can be under half the real one."], "on_the_method": {"known_error": "This sort of defect wasn't checked systematically, but donors' levels deeper than 0.1 eV were 0.3 eV from measured ones on average, and anion vacancies' 0.5 eV."}}, "run_times": {"this_property": ["Our DFT code, r²SCAN single point, 2 runs (3 atoms): 7 s (5×5×5 k-mesh) and 7 s (8×8×8 k-mesh) on 4 vCPUs (AMD EPYC).", "Our DFT code, r²SCAN single point with band energies, 2 runs (3 atoms, 7×7×7 k-mesh): 7 s (bands at 3 k-points) and 11 s (bands at 133 k-points) on 4 vCPUs (AMD EPYC).", "Our DFT code, HSE06 single point with band energies (3 atoms, 6×6×6 k-mesh, bands at 1 k-point): 21 s on 16 vCPUs (AMD EPYC).", "Our DFT code, r²SCAN single point with band energies (3 atoms, 7×7×7 k-mesh, bands at 4 k-points): 8 s on 4 vCPUs (Intel Xeon).", "Our DFT code, r²SCAN DFPT Γ-point phonons, permittivity and Born charges with their ground state (3 atoms, 7×7×7 k-mesh, further k-points of its own for the field's response): 59 s on 4 vCPUs (Intel Xeon).", "pydefect, finite-size charge corrections, 14 runs: 2 to 3 s each on 4 vCPUs (AMD EPYC), summing to 30 s.", "Its runs, timed or not, include those on the perfect crystal, and the semilocal search for the defect's structures."]}}